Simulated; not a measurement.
{"formula": "Cs3BaCa2H9", "space_group": "P-3m1", "property": "spin–orbit splittings at the band edges", "method": {"name": "r²SCAN with spin–orbit coupling", "program": "dft", "known_error": "In our tests on 11 semiconductors with no atom heavier than tellurium, r²SCAN's split-off energies were typically 5% under the measured ones (in Carrier and Wei, arXiv:cond-mat/0403409), while its gaps are usually too narrow, and its spin splittings have had only one test against measurement (Sakano et al., arXiv:1205.3005)."}, "notes": ["The bands, and so the gap, were made self-consistent with spin–orbit coupling, with no atom moved.", "The crystal has an inversion, which with time reversal keeps every level twofold, so no band's spins are split.", "The remaining notes are on the crystal's structure and ground state.", "The gap in r²SCAN is typically 20 to 30% too narrow, by our tests."], "structure": {"cell": {"a": 6.739, "c": 8.31}, "sites": [["Cs", "1a", 0, 0, 0], ["Cs", "2d", "1/3", "2/3", 0.3266], ["Ba", "1b", 0, 0, 0.5], ["Ca", "2d", "1/3", "2/3", 0.8454], ["H", "3e", 0.5, 0, 0], ["H", "6i", 0.1776, 0.8224, 0.6848]], "relaxed_in": "r²SCAN", "starting_structure": "a calculated one from the Alexandria database"}, "values": {"r²SCAN_gap_without_the_coupling_eV": 3.15, "r²SCAN_gap_with_the_coupling_eV": 3.14, "valence_top_at": "M", "conduction_bottom_at": "M", "valence_spin_splitting_meV": 0, "valence_spin_splitting_coefficient_α_eV_Å": 0, "conduction_spin_splitting_meV": 0, "conduction_spin_splitting_coefficient_α_eV_Å": 0}, "ground_state": {"method": "r²SCAN", "program": "dft", "energy_above_hull_meV_per_atom": 33, "magnetic_order": "none"}, "notes_on_the_results": {"notes": ["Without the coupling, neither edge is a threefold level that lies clear of the other bands, so no split-off energy is given."]}, "run_times": {"this_property": ["r²SCAN+SOC single point with band energies (15 atoms, 36 k-points, with a search for the band edges over many further k-points): 8 s on 16 vCPUs (AMD EPYC)."]}}